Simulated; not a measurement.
{"formula": "CsCaF3", "space_group": "Pm-3m", "property": "relaxed structure and formation energy", "method": {"name": "r²SCAN", "program": "dft", "known_error": "On oxides and halides in our tests, it missed measured formation enthalpies by 0.07 eV per atom and volumes by 1% on average. Its competing phases and elements may have used one too. Put on one zero, their energies agreed within 0.13 meV per atom in nine of ten, but about one magnetic run in fifty ended in another state."}, "notes": ["A learned potential took the relaxation's first steps, and DFT finished it. No distortion of lower symmetry was looked for, except any that an order of spins or orbitals brings, so the crystal may be unstable against one.", "The hull is built from a list of measured and predicted phases of these elements, in the same method. Most of those were relaxed by a learned potential and then loosely by DFT, which in a few left the potential's cell as it was.", "The formation energy is relative to bcc Cs, fcc Ca and F₂ molecules.", "Our list of phases has no other structure of this formula, so none was compared.", "The relaxed crystal is itself among the listed phases, one from the Materials Project.", "The gap of a halide in r²SCAN is typically 25 to 35% too narrow, by our tests."], "structure": {"cell": {"a": 4.517}, "sites": [["Cs", "1a", 0, 0, 0], ["Ca", "1b", 0.5, 0.5, 0.5], ["F", "3c", 0, 0.5, 0.5]], "relaxed_in": "r²SCAN", "before_relaxation": {"source": "a calculated one from the Materials Project", "space_group": "Pm-3m", "cell": {"a": 4.521}, "sites": [["Cs", "1a", 0, 0, 0], ["Ca", "1b", 0.5, 0.5, 0.5], ["F", "3c", 0, 0.5, 0.5]]}}, "values": {"formation_energy_eV_per_atom": -3.74, "energy_above_hull_meV_per_atom": 0, "cohesive_energy_eV_per_atom": 4.82, "band_gap_eV": 8.05, "gap_is_direct": false, "least_direct_gap_eV": 8.07, "density_g_per_cm3": 4.14, "volume_Å3_per_atom": 18.43, "magnetic_order": "none", "dimensions_of_bonding": 3, "is_polar": false, "nearest_neighbours_Å": {"Ca–F": 2.26, "Cs–F": 3.19}, "neighbours": {"Cs": "12 F at 3.19 Å [CsF₁₂ cuboctahedron]", "Ca": "6 F at 2.26 Å [CaF₆ octahedron]", "F": "2 Ca at 2.26 Å (180° apart) and 4 Cs at 3.19 Å"}, "shortest_distances_of_other_pairs_Å": {"Cs–Ca": 3.91}, "lowest_mixture_of_other_formulas": [{"formula": "Cs4Ca3F10", "space_group": "I4/mmm", "share_of_atoms": 0.85, "formation_energy_eV_per_atom": -3.638, "structure_is_from": "Alexandria"}, {"formula": "CaF2", "space_group": "Fm-3m", "share_of_atoms": 0.15, "formation_energy_eV_per_atom": -4.245, "structure_is_from": "the Materials Project"}], "energy_above_that_mixture_meV_per_atom": -11}, "measured": ["The measured bulk modulus is 50.9 GPa, at room temperature, from the elastic constants (quoted by Vaitheeswaran et al., arXiv:1609.00541, 2016).", "The measured isotropic shear modulus is 30.6 GPa, at room temperature, from the elastic constants (quoted by Vaitheeswaran et al., Journal of Physics: Condensed Matter, 2016).", "The measured elastic constants are C₁₁ = 102 GPa, C₁₂ = 25.3 GPa and C₄₄ = 25.5 GPa, at room temperature (quoted by Vaitheeswaran et al., arXiv:1609.00541, 2016)."], "notes_on_the_results": {"notes": ["Through its 6 F, Ca shares corners with 6 Ca (Ca–F–Ca 180°). That count leaves out Cs.", "No moments survive from a start with parallel spins.", "The band gap is indirect, from R to Γ. The least direct gap lies at Γ."]}, "run_times": {"relaxation_and_ground_state": ["r²SCAN single point, 2 runs (5 atoms): 4 s (5×5×5 k-mesh, spin-polarised) and 4 s (500 k-points) on 4 vCPUs (AMD EPYC).", "r²SCAN relaxation (5 atoms, 5×5×5 k-mesh, 4 steps): 5 s on 4 vCPUs (AMD EPYC).", "r²SCAN single point with band energies, 2 runs (5 atoms, 5×5×5 k-mesh): 5 s (bands at 52 k-points) and 5 s (bands at 28 k-points) on 4 vCPUs (AMD EPYC).", "Together these used 92 vCPU-seconds."]}}